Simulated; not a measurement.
{"formula": "Ba8SbP4", "space_group": "C2/m", "property": "band gap", "method": {"name": "HSE06, without phonons or spin–orbit coupling", "program": "dft", "known_error": "In our tests HSE06 closed several narrow gaps, of up to 0.3 eV, and an optical one of 0.75 eV. A zero can also be false where the real crystal has a lower symmetry."}, "caution": "The crystal's structure or ground state is in some doubt; see the notes after the results.", "values": {"band_gap_eV": 0.0}, "structure": {"cell": {"a": 16.268, "b": 9.307, "c": 11.24, "beta": 133.54}, "sites": [["Ba", "4i", 0.0037, 0, 0.3154], ["Ba", "4i", 0.4739, 0, 0.2814], ["Ba", "8j", 0.2318, 0.2281, 0.2929], ["Sb", "2a", 0, 0, 0], ["P", "4h", 0, 0.2604, 0.5], ["P", "4i", 0.277, 0, 0.5512]], "relaxed_in": "r²SCAN+rVV10", "starting_structure": "a calculated one from the Alexandria database"}, "ground_state": {"method": "r²SCAN+rVV10", "program": "dft", "energy_above_hull_meV_per_atom": 111, "band_gap_eV": 0.0, "band_gap_with_spin_orbit_eV": 0.0, "magnetic_order": "ferromagnetic", "kind_of_order_is_decided_in_this_method": false}, "notes_on_the_results": {"notes": ["The valence and conduction bands overlap, by at least 0.28 eV.", "It isn't counted as a half-metal in HSE06: the minority spin has a gap of 0.81 eV, but the Fermi level lies at or beyond its upper edge.", "The remaining notes are on the crystal's structure and ground state.", "The magnetic order is undecided, since a rougher run with opposed spins, which are slight within the atomic spheres, ended near or below parallel spins and wasn't followed up. DFT often gives a metal weak moments that the real one lacks, so this one's may not be real."]}, "run_times": {"this_property": ["HSE06 single point with band energies (13 atoms, 3×3×3 k-mesh, bands at 9 k-points, spin-polarised): 61 s on 32 vCPUs (AMD EPYC)."]}}